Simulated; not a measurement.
{"formula": "BaPdIn", "space_group": "C2/m", "property": "electric field gradients and quadrupole couplings", "method": {"name": "r²SCAN", "program": "our DFT code", "known_error": "In our tests on 74 crystals, 83 quadrupole couplings of various elements lay typically 10% from the measured ones, and within 25% four times in five, though small ones can be far off."}, "notes": ["The gradients are for atoms at rest. Vzz is the tensor's principal value of largest size. A coupling is the size of eQVzz/h, for the isotope's tabulated quadrupole moment Q (Stone, IAEA, INDC(NDS)-0833, 2021).", "Spin–orbit coupling is left out, which can move the gradients at and beside In. In our tests it moved some heavy elements' by next to nothing, and Bi's in Bi₂Se₃ by over half.", "The gradient at Pd is what is left of large parts that cancel. In our repeats of gradients over 0.3 × 10²¹ V/m² that passed our other checks, our DFT code's and VASP's sizes differed by over a quarter at 3 of 36 sites of Pd and 12 of 55 of Pt."], "caution": "Some of these results are doubtful; see the notes after them.", "values": {"sites": {"Ba": {"Vzz_1e21_V_per_m2": -5.7, "asymmetry": 0.24, "isotope": "137Ba", "quadrupole_coupling_size_MHz": 32.6, "highest_NQR_line_MHz": 16.4}, "Pd": {"Vzz_1e21_V_per_m2": 11.8, "asymmetry": 0.12, "isotope": "105Pd", "quadrupole_coupling_size_MHz": 188, "highest_NQR_line_MHz": 56.1}, "In": {"Vzz_1e21_V_per_m2": 8.77, "asymmetry": 0.54, "Vzz_axis": "at 85° to its shortest bond (to Pd)", "isotope": "115In", "quadrupole_coupling_size_MHz": 164, "highest_NQR_line_MHz": 26.6}}}, "structure": {"cell": {"a": 12.833, "b": 4.641, "c": 6.012, "beta": 99.38}, "sites": [["Ba", "4i", 0.1203, 0, 0.3196], ["Pd", "4i", 0.2084, 0, 0.874], ["In", "4i", 0.4017, 0, 0.1756]], "relaxed_in": "r²SCAN", "starting_structure": "a calculated one from the Alexandria database"}, "ground_state": {"method": "r²SCAN", "program": "our DFT code", "energy_above_hull_meV_per_atom": 0, "magnetic_order": "none"}, "notes_on_the_results": {"notes": ["By Löwdin's projections, In's p orbital along the axis of Vzz holds 0.67 electrons, and the two across it 0.72 each on average. These counts move charge from anions to cations, so they compare only between sites with like neighbours, and to about 0.03 electron. In our tests an imbalance of under 0.2 electron followed the gradient poorly.", "At Ba and Pd, a coarser mesh of k-points may change the gradient by up to a quarter, or by 0.04 × 10²¹ V/m² where it is small."]}, "run_times": {"this_property": ["Our DFT code, r²SCAN single point with electric field gradients, 2 runs (6 atoms): 17 s (1,200 k-points) and 27 s (2,520 k-points) on 16 vCPUs (AMD EPYC).", "Our DFT code, r²SCAN single point (6 atoms, 576 k-points): 32 s on 4 vCPUs (AMD EPYC).", "Together these used 14 vCPU-minutes."]}}